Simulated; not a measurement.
{"formula": "KTl2CeBr6", "space_group": "P2_1/c", "property": "Bader charges", "method": {"name": "r²SCAN+U (U = 1 eV on Ce), with Bader's analysis of the density", "program": "our DFT code", "known_error": "In our tests on over 100 crystals, our DFT code's and VASP's mean charges of an element differed by 0.01 e in the median, and by about 0.3 e at most, in perchlorates, where our DFT code's match a calculation with all the electrons."}, "notes": ["A Bader charge is not an oxidation state: in a salt it's usually smaller, and in an alloy it also counts how the atoms share the space.", "Our own script averages the atoms' charges, and gives any maximum of the density on a bond between two like atoms of a non-metal or metalloid to those atoms.", "The values leave out spin–orbit coupling.", "The remaining notes are on the crystal's structure and ground state.", "In our tests on UO₂, CeO₂ and CeF₃, the gap in r²SCAN+U was about 1 to 3 eV too narrow (against the measured gaps in Chen and Kaltsoyannis, J. Phys. Chem. C 126, 11426, 2022; Lukens et al., Chemical Science, 2023; and Itoh et al., Journal of Luminescence, 2009).", "r²SCAN+U can choose the wrong magnetic order, or give one to a crystal that really has none."], "caution": "The crystal's structure or ground state is in some doubt; see the notes after the results.", "values": {"mean_charges_e": {"K": 0.85, "Tl": 0.72, "Ce": 2.0, "Br": -0.71}, "mean_basin_volumes_Å3": {"K": 22.2, "Tl": 34.3, "Ce": 21.0, "Br": 43.1}}, "structure": {"cell": {"a": 7.736, "b": 8.617, "c": 13.235, "beta": 121.77}, "sites": [["K", "2a", 0, 0, 0], ["Tl", "4e", 0.2005, 0.0859, 0.7348], ["Ce", "2d", 0.5, 0, 0.5], ["Br", "4e", 0.1366, 0.1691, 0.4506], ["Br", "4e", 0.2595, 0.7142, 0.4201], ["Br", "4e", 0.4063, 0.0627, 0.2593]], "relaxed_in": "r²SCAN+U (U = 1 eV on Ce)", "starting_structure": "a calculated one from the Alexandria database"}, "ground_state": {"method": "r²SCAN+U", "program": "our DFT code", "energy_above_hull_meV_per_atom": 22, "magnetic_order": "ferromagnetic", "kind_of_order_is_decided_in_this_method": false}, "notes_on_the_results": {"notes": ["The remaining notes are on the crystal's structure and ground state.", "The magnetic order is undecided, since the lowest states are too close to rank with confidence. The spins lie 7.7 Å or more apart and hardly couple, so they would be paramagnetic at all but the lowest temperatures."]}, "run_times": {"this_property": ["Our DFT code, r²SCAN+U single point with Bader charges (20 atoms, 60 k-points, spin-polarised): 2.3 min on 16 vCPUs (Intel Xeon)."]}}